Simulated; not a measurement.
{"formula": "NiInCr4S8", "space_group": "F-43m", "property": "phonon spectrum", "method": {"name": "harmonic phonons by finite displacements in r²SCAN", "program": "The DFT code for the forces and phonopy 4.13 for the interpolation, with our own scripts for the force constants and sums", "known_error": "In our tests of r²SCAN on magnetic insulators, mostly with a U, the highest optical frequency at Γ, without any longitudinal shift, was typically 1% from the measured one and at worst 35% (17 crystals), and the entropy, which lacks the spins' part, up to 22% too low (4)."}, "notes": ["The force constants are from frozen waves at 4 distinct wavevectors, on a superlattice that is at least 14 Å across.", "Its magnetic state has less symmetry than its space group, as has any distortion that comes with it, which can split modes, and where it makes two kinds of one named point, the softer is listed.", "The LO–TO splitting is from Born charges and ε∞ found by perturbation theory with PBEsol+U, on the crystal as relaxed in PBEsol+U, with a U of 2.8 eV on Cr and 6.2 eV on Ni, so the longitudinal modes and the highest frequency are less sure than the rest.", "The sums over the modes are given whether or not the crystal survives to each temperature, and leave out anharmonicity, thermal expansion and the spins' part.", "An instability between the calculated wavevectors could be missed, as could a weak one to a uniform strain.", "The Debye temperature is that of a Debye spectrum with the same mean frequency, and can lie far from the usual one, which rests on the sound waves.", "The dispersion's lines are in the reciprocal axes of the conventional cell, and run from Γ up to the wave that doubles the primitive cell. A point with * is interpolated, which is least sure for the lowest branches, and can make a real mode imaginary. At ζ = 0 the longitudinal modes have their shift for that direction. The moments make some equivalent directions unlike. Each line is only one of those, and its indices don't say which.", "The remaining notes are on the crystal's structure and ground state.", "r²SCAN's large moments can open a gap in a chalcogenide or pnictide of Fe, Co or Ni that is really a metal, as FeSe is, though a real gap may also be over twice as wide.", "r²SCAN can choose the wrong magnetic order, or give one to a crystal that really has none."], "caution": "The crystal's structure or ground state is in some doubt; see the notes after the results.", "values": {"has_imaginary_modes": false, "highest_frequency_cm-1": 410, "optical_frequencies_at_gamma_cm-1": [104, 104, 106, 124, 139, 139, 139, 140, 140, 196, 208, 228, 228, 237, 238, 238, 240, 253, 254, 274, 285, 290, 290, 301, 302, 302, 302, 305, 318, 318, 325, 353, 353, 355, 370, 384, 384, 390, 406], "frequencies_at_zone_boundary_cm-1": {"L": [68, 71, 90, 95, 109, 118, 122, 131, 139, 161, 167, 171, 179, 185, 190, 213, 218, 247, 248, 253, 253, 265, 274, 284, 286, 289, 293, 295, 300, 305, 313, 318, 324, 331, 352, 354, 357, 368, 373, 376, 397, 408], "X": [75, 82, 97, 108, 115, 118, 130, 136, 165, 166, 167, 174, 180, 181, 183, 191, 206, 216, 251, 257, 260, 272, 277, 278, 285, 291, 292, 300, 301, 302, 316, 318, 328, 332, 354, 357, 359, 366, 375, 378, 379, 410]}, "dispersion_cm-1": {"(ζ, 0, 0)": {"ζ = 0": [0, 0, 0, 104, 105, 106, 124, 139, 139, 139, 140, 140, 196, 208, 228, 228, 237, 238, 238, 240, 253, 254, 274, 285, 290, 290, 301, 302, 302, 302, 305, 318, 325, 337, 353, 353, 355, 370, 384, 390, 390, 406], "ζ = 1/2*": [48, 53, 93, 103, 107, 111, 120, 135, 136, 147, 152, 154, 192, 202, 212, 215, 219, 239, 248, 249, 255, 256, 263, 283, 292, 296, 298, 300, 301, 303, 308, 319, 326, 333, 353, 353, 355, 368, 382, 386, 386, 408], "ζ = 1": [75, 82, 97, 108, 115, 118, 130, 136, 165, 166, 167, 174, 180, 181, 183, 191, 206, 216, 251, 257, 260, 272, 277, 278, 285, 291, 292, 300, 301, 302, 316, 318, 328, 332, 354, 357, 359, 366, 375, 378, 379, 410]}, "(ζ, ζ, 0)": {"ζ = 0": [0, 0, 0, 104, 105, 106, 124, 139, 139, 139, 140, 140, 196, 208, 228, 228, 237, 238, 238, 240, 253, 254, 274, 285, 290, 290, 301, 302, 302, 302, 305, 318, 325, 337, 353, 353, 355, 370, 384, 390, 390, 406], "ζ = 1/2*": [67, 73, 97, 99, 112, 119, 121, 133, 139, 144, 151, 178, 180, 198, 200, 206, 211, 241, 248, 252, 261, 263, 265, 286, 286, 292, 293, 296, 303, 304, 314, 317, 321, 336, 353, 354, 356, 366, 376, 383, 390, 408], "ζ = 1": [77, 77, 110, 110, 115, 119, 126, 126, 157, 161, 162, 162, 168, 176, 194, 194, 230, 238, 249, 253, 270, 270, 271, 283, 286, 286, 290, 297, 297, 303, 316, 316, 317, 342, 354, 354, 361, 371, 374, 374, 375, 408]}, "(ζ, ζ, ζ)": {"ζ = 0": [0, 0, 0, 104, 104, 107, 124, 139, 139, 139, 140, 140, 196, 208, 228, 228, 237, 238, 238, 240, 253, 254, 274, 285, 290, 290, 301, 302, 302, 302, 305, 318, 322, 338, 353, 353, 355, 370, 384, 387, 393, 406], "ζ = 1/4*": [42, 43, 81, 101, 103, 113, 124, 127, 135, 140, 154, 154, 195, 199, 216, 220, 225, 243, 246, 250, 255, 257, 261, 289, 289, 295, 296, 298, 301, 304, 304, 319, 323, 336, 353, 353, 356, 369, 380, 381, 395, 407], "ζ = 1/2": [68, 71, 90, 95, 109, 118, 122, 131, 139, 161, 167, 171, 179, 185, 190, 213, 218, 247, 248, 253, 253, 265, 274, 284, 286, 289, 293, 295, 300, 305, 313, 318, 324, 331, 352, 354, 357, 368, 373, 376, 397, 408]}}, "density_of_states": {"bin_width_cm-1": 25, "percent_of_modes": [0, 1, 2, 4, 9, 7, 6, 6, 6, 4, 10, 13, 11, 3, 11, 6, 2]}, "mean_frequency_cm-1": 245, "mean_frequency_by_element_cm-1": {"Ni": 151, "In": 136, "Cr": 229, "S": 278}, "debye_temperature_of_the_mean_frequency_K": 470, "widest_gap_cm-1": 10, "branch_groups": [{"branches": 34, "range_cm-1": [0, 342], "kinetic_energy_percent": {"S": 51, "Cr": 32}}, {"branches": 7, "range_cm-1": [352, 397], "kinetic_energy_percent": {"S": 80, "Cr": 16}}, {"branches": 1, "range_cm-1": [406, 410], "kinetic_energy_percent": {"S": 94}}], "zero_point_energy_meV_per_atom": 45.6, "vibrational_free_energy_meV_per_atom": {"50 K": 45, "100 K": 43, "200 K": 31, "298 K": 10, "600 K": -96, "1000 K": -294}, "vibrational_entropy_J_per_K_mol_atoms": {"50 K": 1.5, "100 K": 6.2, "200 K": 16.6, "298 K": 24.9, "600 K": 41.1, "1000 K": 53.6}, "isochoric_heat_capacity_J_per_K_mol_atoms": {"50 K": 3.6, "100 K": 10.7, "200 K": 19.0, "298 K": 21.9, "600 K": 24.1, "1000 K": 24.6}, "isochoric_specific_heat_at_298_K_J_per_g_K": 0.481, "mean_on_site_force_constant_N_per_m": {"Ni": 90, "In": 176, "Cr": 184, "S": 160}, "rms_displacement_along_one_axis_at_298_K_Å": {"Ni": 0.092, "In": 0.083, "Cr": 0.077, "S": 0.08}, "rms_displacement_along_one_axis_at_0_K_Å": {"Ni": 0.047, "In": 0.037, "Cr": 0.042, "S": 0.047}}, "structure": {"cell": {"a": 10.04}, "sites": [["Ni", "4a", 0, 0, 0], ["In", "4c", 0.25, 0.25, 0.25], ["Cr", "16e", 0.6307, 0.6307, 0.6307], ["S", "16e", 0.3898, 0.3898, 0.3898], ["S", "16e", 0.8694, 0.8694, 0.8694]], "relaxed_in": "r²SCAN", "starting_structure": "a calculated one, made by putting other elements into a structure from the Materials Project or the Crystallography Open Database and relaxing it with the learned potential PET-OMat"}, "ground_state": {"method": "r²SCAN", "program": "dft", "energy_above_hull_meV_per_atom": 0, "magnetic_order": "antiferromagnetic"}, "notes_on_the_results": {"notes": ["The optical frequencies at Γ are without the shift of the longitudinal modes, which takes none above the highest.", "The zone's boundary is listed only where a wave doubles the cell. The softest mode there has 35% of its kinetic energy on S, 29% on Cr and 29% on In, and moves the atoms mostly across the wavevector. In moves furthest.", "The forces are those of its calculated antiferromagnetic order at 0 K.", "The remaining notes are on the crystal's structure and ground state.", "In its magnetic order, a distortion strains the crystal by up to 2.1% and shifts atoms by up to 0.08 Å, which is averaged out in the structure that is given."]}, "run_times": {"this_property": ["r²SCAN single point, 60 runs (spin-polarised): from 28 s (28 atoms, 108 k-points) to 2.9 min (56 atoms, 54 k-points) on 16 vCPUs (AMD EPYC), summing to 1.9 h.", "PBEsol+U single point, 3 runs (28 atoms, spin-polarised): from 23 s (36 k-points) to 48 s (72 k-points) on 4 vCPUs (AMD EPYC), summing to 96 s.", "PBEsol+U single point (28 atoms, 128 k-points, spin-polarised): 28 s on 16 vCPUs (AMD EPYC).", "PBEsol+U search for the lowest filling of the orbitals (28 atoms, 4 k-points, spin-polarised, light settings): 62 s on 4 vCPUs (AMD EPYC).", "PBEsol+U relaxation (28 atoms, 36 k-points, spin-polarised, 6 steps): 27 s on 16 vCPUs (AMD EPYC).", "PBEsol+U single point with band energies, 3 runs (28 atoms, 72 k-points, spin-polarised): from 22 s (bands at 5 k-points) to 39 s (bands at 45 k-points) on 16 vCPUs (AMD EPYC), summing to 88 s.", "PBEsol+U DFPT permittivity and Born charges with their ground state (28 atoms, 54 k-points, 96-point k-mesh for the field's response in a reduced basis, spin-polarised): 9.8 min on 32 vCPUs (AMD EPYC).", "phonopy, phonon spectrum and thermal properties from given force constants (14 atoms): 5 s on 4 vCPUs (AMD EPYC).", "phonopy, phonon density of states from given force constants (14 atoms): 3 s on 4 vCPUs (AMD EPYC).", "phonopy, phonon dispersion from given force constants (14 atoms): 2 s on 4 vCPUs (AMD EPYC).", "Together these used 36 vCPU-hours."]}}